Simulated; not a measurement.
{"material": "amorphous Ga₀.₉Be₀.₁O₁.₄₅ on GaN", "family": "amorphous insulators on GaN and silicon carbide", "design": {"channel": "GaN", "host": "Ga", "guest": "Be", "share": 0.1, "nitrogen": 0}, "what": "one cell of amorphous Ga₀.₉Be₀.₁O₁.₄₅", "formula": "Be5Ga46O74", "method": "Quenched from the melt with the learned potential PET-MAD, which also gave the vibrations, and relaxed with its cell in r²SCAN (our DFT code). The gap with vibrations is from one snapshot, so its difference from the gap at rest is noisy. A gap is at Γ. It passes over one filled level for every 20 anions, and up to as many empty ones that are spread over fewer than ten atoms. The optical permittivity is from r²SCAN in VASP.", "check_against_measurements": {"summary": "Barriers for holes were compared with 18 photoemission values from three groups, mostly of simple oxides on GaN. A change of insulator within one group's values was 0.63 eV off, against 1.03 eV for predicting no change, but among the metal oxides alone it was hardly better than predicting no change. Barriers for electrons failed the same check (1.6 eV off, no better than no change), and oxynitrides, the interface's own dipole and the other properties are unchecked.", "properties": {"barrier for holes": {"bar": "missed, with an error in a change of 0.63 eV, where 0.5 was allowed and predicting no change gives 1.03", "least_change_taken_as_resolved": "0.65 eV"}}, "failed": {"barrier for electrons": "an error in a change of 1.63 eV, against a bar of 0.50 and 1.60 for predicting no change"}}, "known_limit": "Against 12 measured cases on GaN and SiC, ten of this method's conduction edges were within about 0.8 eV, as often high as low. MgO's was about 3 eV too low, and that of an oxide of Al and Ti 1.5 eV too high. So a change in the barrier for electrons between insulators was no better than predicting none.", "caveats": ["By our own rule, a cell is partly crystallised if its cations' strongest Bragg peak is over half a perfect crystal's. Glassy ones have 0.15 to 0.4 of it, and some lie between.", "The hybrid's gaps of these glasses can miss those of real films by about 2 eV either way. Silica's is 9.9 eV against a measured 8.9 (Afanas'ev and Stesmans, 2000), and MgO's barriers on GaN are 2.3 eV for holes and 0.1 for electrons, against a measured 1.2 and 2.8 (Supardan and colleagues, 2019)."], "quench_ps": 15.0, "partly_crystallised": false, "density_g_cm3": 4.987, "optical_permittivity_zz": 3.416, "gap_ev": {"r2scan": 2.522, "hse06": 3.681, "dielectric_dependent_pbe0": 4.845, "dielectric_dependent_pbe0_with_vibrations": 4.553}, "cations": {"Be": {"anions_around": 3.4, "median_bond_angstrom": 1.564}, "Ga": {"anions_around": 4.478, "median_bond_angstrom": 1.892}}, "largest_force_left_ev_angstrom": 0.045, "structure_from_learned_potential": {"lattice_angstrom": [[11.422, 0.0, 0.0], [0.0, 11.422, 0.0], [0.0, 0.0, 11.422]], "sites_fractional": [["Be", 0.6457, 0.5163, 0.4087], ["O", 0.4986, 0.2806, 0.4687], ["O", 0.2976, 0.4224, 0.5776], ["O", 0.2776, 0.0472, 0.7946], ["Ga", 0.9204, 0.5131, 0.9188], ["O", 0.5002, 0.6816, 0.264], ["O", 0.167, 0.5359, 0.7459], ["Ga", 0.5121, 0.52, 0.9206], ["Ga", 0.9094, 0.4659, 0.4627], ["Ga", 0.6205, 0.0111, 0.4768], ["Ga", 0.7215, 0.6651, 0.8014], ["O", 0.9911, 0.2916, 0.1921], ["O", 0.517, 0.5152, 0.4717], ["Be", 0.6906, 0.1449, 0.9442], ["O", 0.0789, 0.4694, 0.4774], ["Ga", 0.8525, 0.9737, 0.6589], ["O", 0.8687, 0.8087, 0.4413], ["O", 0.6885, 0.3841, 0.4613], ["O", 0.2919, 0.0075, 0.0314], ["O", 0.0875, 0.0733, 0.6552], ["O", 0.7016, 0.6445, 0.4207], ["Ga", 0.7713, 0.3218, 0.8205], ["O", 0.0118, 0.6456, 0.1104], ["Ga", 0.6434, 0.7442, 0.3131], ["O", 0.3832, 0.6473, 0.6993], ["Ga", 0.2422, 0.1791, 0.9957], ["O", 0.88, 0.813, 0.6664], ["O", 0.4891, 0.6502, 0.0194], ["Ga", 0.7718, 0.236, 0.5339], ["O", 0.7152, 0.2523, 0.6831], ["Ga", 0.1332, 0.2861, 0.2771], ["Ga", 0.1399, 0.4397, 0.6212], ["O", 0.4641, 0.0195, 0.4907], ["Ga", 0.5591, 0.2515, 0.7376], ["Ga", 0.4333, 0.6254, 0.4018], ["O", 0.0634, 0.9106, 0.4661], ["Ga", 0.2058, 0.9487, 0.9025], ["Ga", 0.0174, 0.1922, 0.5535], ["O", 0.9058, 0.0675, 0.0784], ["O", 0.469, 0.7627, 0.4856], ["Ga", 0.0572, 0.0265, 0.3528], ["Ga", 0.3914, 0.4827, 0.6941], ["Ga", 0.3624, 0.2056, 0.237], ["O", 0.2182, 0.2875, 0.8713], ["O", 0.8823, 0.6666, 0.862], ["Ga", 0.2687, 0.9428, 0.186], ["O", 0.1039, 0.0927, 0.929], ["Ga", 0.8768, 0.1775, 0.1982], ["O", 0.2834, 0.9128, 0.587], ["Ga", 0.1927, 0.1812, 0.7388], ["O", 0.0922, 0.2925, 0.6606], ["O", 0.8234, 0.2009, 0.9159], ["O", 0.3987, 0.0451, 0.2229], ["O", 0.6641, 0.9046, 0.3471], ["Ga", 0.5076, 0.7423, 0.6448], ["O", 0.5198, 0.3895, 0.6661], ["Ga", 0.5475, 0.2811, 0.0591], ["O", 0.283, 0.2839, 0.3558], ["Be", 0.5546, 0.3925, 0.5277], ["O", 0.1423, 0.4543, 0.2358], ["O", 0.3104, 0.1767, 0.6187], ["O", 0.7508, 0.2758, 0.2276], ["Ga", 0.6065, 0.9608, 0.7578], ["O", 0.9047, 0.4959, 0.3013], ["Be", 0.2158, 0.7489, 0.3469], ["O", 0.9155, 0.972, 0.8147], ["Ga", 0.2002, 0.4543, 0.8912], ["Ga", 0.9434, 0.0968, 0.9184], ["O", 0.1166, 0.8091, 0.7435], ["O", 0.6811, 0.0195, 0.887], ["O", 0.0715, 0.853, 0.9795], ["O", 0.2795, 0.6313, 0.3742], ["O", 0.8504, 0.4894, 0.0742], ["O", 0.6867, 0.1468, 0.4244], ["O", 0.086, 0.7101, 0.3579], ["O", 0.5063, 0.2728, 0.2236], ["O", 0.877, 0.4298, 0.7955], ["O", 0.5502, 0.4421, 0.0579], ["O", 0.6491, 0.8013, 0.8474], ["O", 0.6929, 0.963, 0.6162], ["O", 0.9163, 0.8363, 0.2238], ["Ga", 0.8246, 0.9171, 0.3313], ["Ga", 0.1292, 0.924, 0.6183], ["O", 0.2774, 0.867, 0.3363], ["Ga", 0.7829, 0.4346, 0.2153], ["Ga", 0.6143, 0.2753, 0.3439], ["Ga", 0.1373, 0.5549, 0.3588], ["O", 0.0927, 0.1723, 0.4037], ["O", 0.6516, 0.5317, 0.8488], ["O", 0.4759, 0.886, 0.7058], ["Ga", 0.474, 0.052, 0.0699], ["Ga", 0.1439, 0.7154, 0.0458], ["O", 0.6396, 0.4843, 0.2678], ["O", 0.2159, 0.6197, 0.9396], ["O", 0.6207, 0.2746, 0.8897], ["O", 0.3762, 0.4627, 0.8554], ["O", 0.909, 0.3081, 0.4947], ["O", 0.4107, 0.1971, 0.016], ["O", 0.2229, 0.2225, 0.1521], ["O", 0.8974, 0.0591, 0.3154], ["O", 0.0587, 0.4491, 0.9803], ["Ga", 0.959, 0.8082, 0.8136], ["Ga", 0.4034, 0.7845, 0.0106], ["O", 0.3101, 0.8175, 0.8806], ["O", 0.6616, 0.6891, 0.6494], ["Ga", 0.6824, 0.8837, 0.9797], ["O", 0.7059, 0.6925, 0.1661], ["Ga", 0.2428, 0.6934, 0.7895], ["O", 0.832, 0.8411, 0.021], ["Ga", 0.5704, 0.5806, 0.1509], ["Ga", 0.7957, 0.7032, 0.5482], ["Ga", 0.3443, 0.2807, 0.5041], ["Be", 0.0016, 0.7947, 0.419], ["O", 0.5151, 0.1021, 0.7275], ["O", 0.8784, 0.1034, 0.5707], ["O", 0.8851, 0.5758, 0.5701], ["O", 0.6228, 0.1329, 0.0671], ["O", 0.2744, 0.7847, 0.1206], ["Ga", 0.9811, 0.9282, 0.1043], ["O", 0.1094, 0.979, 0.2071], ["Ga", 0.0086, 0.4641, 0.1412], ["O", 0.5234, 0.8975, 0.0427], ["Ga", 0.861, 0.7132, 0.1231], ["Ga", 0.3756, 0.8934, 0.4565], ["Ga", 0.3818, 0.0286, 0.664]]}, "structure_after_r2scan": {"lattice_angstrom": [[11.706, 0.35, 0.29], [0.35, 11.167, 0.235], [0.29, 0.235, 11.322]], "sites_fractional": [["Be", 0.6462, 0.5307, 0.3975], ["O", 0.4983, 0.2939, 0.4624], ["O", 0.2936, 0.4324, 0.5716], ["O", 0.2851, 0.0543, 0.8122], ["Ga", 0.9274, 0.4931, 0.9179], ["O", 0.4972, 0.696, 0.2484], ["O", 0.1793, 0.5338, 0.7548], ["Ga", 0.5269, 0.486, 0.9083], ["Ga", 0.9113, 0.4751, 0.4677], ["Ga", 0.6152, 0.0168, 0.4766], ["Ga", 0.7341, 0.6386, 0.7676], ["O", 0.0031, 0.2972, 0.1946], ["O", 0.5217, 0.5318, 0.463], ["Be", 0.7037, 0.0921, 0.9545], ["O", 0.0693, 0.4946, 0.4956], ["Ga", 0.8475, 0.9677, 0.6466], ["O", 0.8673, 0.8193, 0.4343], ["O", 0.6862, 0.3879, 0.4483], ["O", 0.2647, 0.0191, 0.042], ["O", 0.0968, 0.0816, 0.6556], ["O", 0.7014, 0.6616, 0.394], ["Ga", 0.7492, 0.3307, 0.8244], ["O", 0.029, 0.6509, 0.1331], ["Ga", 0.634, 0.7629, 0.2843], ["O", 0.3726, 0.6528, 0.694], ["Ga", 0.2724, 0.1836, 0.0034], ["O", 0.8639, 0.8014, 0.6614], ["O", 0.4919, 0.6388, 0.9978], ["Ga", 0.7725, 0.2407, 0.5325], ["O", 0.7088, 0.264, 0.682], ["Ga", 0.1413, 0.2824, 0.2832], ["Ga", 0.1412, 0.4459, 0.6304], ["O", 0.4609, 0.0337, 0.4905], ["Ga", 0.5553, 0.2511, 0.736], ["Ga", 0.4311, 0.6435, 0.394], ["O", 0.0514, 0.9125, 0.4929], ["Ga", 0.196, 0.9596, 0.9126], ["Ga", 0.0171, 0.2008, 0.5664], ["O", 0.9175, 0.0798, 0.0684], ["O", 0.4645, 0.7758, 0.4783], ["Ga", 0.0443, 0.0302, 0.3723], ["Ga", 0.3771, 0.4845, 0.6946], ["Ga", 0.3735, 0.1973, 0.2468], ["O", 0.2258, 0.2887, 0.8848], ["O", 0.889, 0.6264, 0.8226], ["Ga", 0.267, 0.9422, 0.1926], ["O", 0.0865, 0.1015, 0.8913], ["Ga", 0.8912, 0.1882, 0.1902], ["O", 0.2846, 0.9217, 0.6007], ["Ga", 0.1805, 0.1809, 0.757], ["O", 0.0885, 0.3011, 0.6708], ["O", 0.7916, 0.174, 0.8977], ["O", 0.4015, 0.0298, 0.2249], ["O", 0.6603, 0.9178, 0.3369], ["Ga", 0.4967, 0.7413, 0.6387], ["O", 0.5107, 0.3944, 0.6589], ["Ga", 0.5587, 0.2667, 0.0582], ["O", 0.2854, 0.2649, 0.3682], ["Be", 0.5501, 0.4023, 0.5203], ["O", 0.1455, 0.4539, 0.2538], ["O", 0.3138, 0.1875, 0.6363], ["O", 0.7594, 0.2861, 0.2149], ["Ga", 0.6088, 0.941, 0.761], ["O", 0.9052, 0.4995, 0.3033], ["Be", 0.2117, 0.7605, 0.364], ["O", 0.9138, 0.967, 0.7954], ["Ga", 0.2088, 0.4558, 0.9057], ["Ga", 0.9326, 0.0956, 0.8948], ["O", 0.1049, 0.7991, 0.7487], ["O", 0.6777, 0.9778, 0.8969], ["O", 0.084, 0.8646, 0.0004], ["O", 0.28, 0.6373, 0.3785], ["O", 0.8576, 0.5266, 0.0796], ["O", 0.6914, 0.1498, 0.4275], ["O", 0.0864, 0.7232, 0.3719], ["O", 0.5162, 0.2556, 0.2257], ["O", 0.8936, 0.3679, 0.8404], ["O", 0.5552, 0.4328, 0.063], ["O", 0.653, 0.7678, 0.8377], ["O", 0.6908, 0.9615, 0.6114], ["O", 0.8902, 0.8481, 0.1904], ["Ga", 0.8176, 0.9238, 0.3158], ["Ga", 0.1302, 0.9248, 0.6337], ["O", 0.2699, 0.8788, 0.352], ["Ga", 0.7906, 0.4462, 0.2161], ["Ga", 0.6186, 0.2788, 0.3407], ["Ga", 0.144, 0.5624, 0.3683], ["O", 0.0866, 0.1759, 0.4088], ["O", 0.6718, 0.5015, 0.8324], ["O", 0.4774, 0.884, 0.7106], ["Ga", 0.4951, 0.0331, 0.081], ["Ga", 0.1541, 0.7192, 0.059], ["O", 0.6457, 0.5044, 0.2547], ["O", 0.2223, 0.6186, 0.95], ["O", 0.5918, 0.3, 0.8869], ["O", 0.3823, 0.4584, 0.8583], ["O", 0.9077, 0.3168, 0.5067], ["O", 0.43, 0.1801, 0.0217], ["O", 0.2431, 0.234, 0.158], ["O", 0.8977, 0.0615, 0.31], ["O", 0.0642, 0.455, 0.9913], ["Ga", 0.9321, 0.7923, 0.8113], ["Ga", 0.3987, 0.7774, 0.0028], ["O", 0.2997, 0.8202, 0.883], ["O", 0.648, 0.6856, 0.6323], ["Ga", 0.6845, 0.826, 0.9791], ["O", 0.6996, 0.731, 0.1293], ["Ga", 0.2378, 0.6988, 0.7953], ["O", 0.8528, 0.7996, 0.967], ["Ga", 0.5603, 0.5818, 0.1365], ["Ga", 0.7769, 0.7132, 0.5281], ["Ga", 0.3493, 0.2827, 0.5099], ["Be", 0.9982, 0.8008, 0.4437], ["O", 0.521, 0.0975, 0.7345], ["O", 0.8828, 0.1061, 0.5679], ["O", 0.846, 0.5714, 0.5752], ["O", 0.6349, 0.1108, 0.073], ["O", 0.2801, 0.7825, 0.1288], ["Ga", 0.9993, 0.9439, 0.1183], ["O", 0.1064, 0.9777, 0.2276], ["Ga", 0.0198, 0.476, 0.1543], ["O", 0.5134, 0.8792, 0.0351], ["Ga", 0.8732, 0.7062, 0.1041], ["Ga", 0.3697, 0.9142, 0.4607], ["Ga", 0.3848, 0.0341, 0.679]]}, "run_times": ["r²SCAN and HSE06 on the channel's crystal in our DFT code (4 atoms): 11 s on 16 vCPUs (Intel Xeon).", "melt, quench and vibrations of the glass with PET-MAD, 6 runs (125 atoms): 1,600 to 3,230 s each on 4 vCPUs (AMD EPYC, Intel Xeon).", "r²SCAN relaxation of the glass in our DFT code, 6 runs (125 atoms): 247 to 411 s each on 16 vCPUs (AMD EPYC, Intel Xeon).", "levels of the glass in our DFT code, once with HSE06 and twice with dielectric-dependent PBE0, 6 runs (125 atoms): 577 to 704 s each on 16 vCPUs (AMD EPYC, Intel Xeon).", "melt and quench of the insulator on the channel with PET-MAD, 10 runs (307 atoms): 766 to 1,980 s each on 16 vCPUs (AMD EPYC, Intel Xeon).", "r²SCAN relaxation of the stack in our DFT code, 10 runs (397 atoms): 268 to 1,470 s each on 16 vCPUs (AMD EPYC, Intel Xeon)."]}